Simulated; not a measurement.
{"formula": "Cu2ScInO4", "space_group": "P-3m1", "property": "point defect", "of": {"defect": "Mg on Cu's site"}, "method": {"name": "r²SCAN supercell at one k-point, searched from several starting structures in PBEsol, corrected for its size, and set against HSE06's band edges", "program": "VASP 6.6.1, with our DFT code for the band edges and the permittivity, and pydefect 0.10.1 for the correction"}, "notes": ["Charges from +1 to −1 were calculated, in a supercell of 72 atoms whose images lie 9.8 Å apart. There, at one mean-value k-point, away from Γ, VASP relaxed nine defect structures with PBEsol, and then, with r²SCAN, the best at each charge that the defect held. A relaxation stops, often at its first step in the second functional, once it is predicted to gain under 4 meV more in the first or 8 meV in the second, and that gain is counted. One that runs out of steps may have up to 50 meV left. The size correction (after Kumagai and Oba) uses a static permittivity of 7.3 to 12.2 by axis.", "O₂ is taken as no richer than at 1000 K and 1 bar, and all else is at 0 K.", "Only the nearest neighbours are listed, so longer bonds may be left out.", "The remaining notes are on the crystal's structure and ground state.", "r²SCAN binds monovalent Cu in oxides too weakly against divalent Cu and the metal, by about 0.1 eV for each Cu atom in our test against measurement. So it makes Cu₂O unstable against CuO and Cu, though the real one is stable.", "r²SCAN puts Cu's and Ag's filled d levels too high, so such a compound's gap is typically 0.8 to 1.5 eV too narrow, and can close."], "caution": "Some of these results are doubtful; see the notes after them.", "values": {"host_band_gap_eV": 2.11, "stable_charges": [1, 0], "further_charges_may_be_stable": true, "transition_levels": [{"charges": "+1/0", "above_valence_band_eV": 2.04, "below_conduction_band_eV": 0.07, "kind": "shallow donor"}], "formation_energy_with_fermi_level_at_valence_band_top_eV": {"+1": 0.95, "0": 2.99}, "formation_energy_with_fermi_level_in_mid_gap_eV": 2.0, "growth_for_these_energies": {"favours_the_defect": "most", "chemical_potentials_from_elements_at_0_K_eV": {"Mg": -4.4, "Cu": 0.0}, "in_equilibrium_with": ["the phases into which the crystal would decompose, in its place", "solid CuO from the Materials Project", "solid MgO from the Materials Project"]}}, "structure": {"cell": {"a": 3.26, "c": 11.46}, "sites": [["Cu", "2d", "1/3", "2/3", 0.2455], ["Sc", "1a", 0, 0, 0], ["In", "1b", 0, 0, 0.5], ["O", "2d", "1/3", "2/3", 0.0871], ["O", "2d", "1/3", "2/3", 0.4056]], "relaxed_in": "r²SCAN", "starting_structure": "a calculated one from the Open Quantum Materials Database"}, "ground_state": {"method": "r²SCAN", "program": "our DFT code", "energy_above_hull_meV_per_atom": 19, "magnetic_order": "none"}, "notes_on_the_results": {"notes": ["Aligned by the mean electrostatic potential, HSE06's valence-band top lies 0.74 eV below r²SCAN's, and its conduction-band bottom 0.28 eV above r²SCAN's, whose gap is 1.09 eV with the supercell's settings. Unless it is said below, a deep level stays put while those edges move, so its depth changes by that edge's shift.", "The level (+1/0) is shallow: no deeper state of its electron was found by a search that began in PBEsol, and a hydrogen-like model with a calculated band mass of 0.52 free-electron masses binds it by roughly 0.067 eV.", "At a charge of +1, it has 2 O at 1.90 Å, where Cu had 2 O at 1.82 Å, and lies 0.6 Å off the site.", "These energies put the crystal 19 meV per atom above its competing phases of other formulas, which is within the functional's error, so it is taken as level with them, which narrows the chemical potentials' range or fixes them.", "At a charge of −1 the extra electrons spread widely from each of the search's usual starting structures that settled in PBEsol, whose conduction band lies too low. So three distorted starting structures were relaxed again at a k-point where that band lies 0.82 eV higher. None gave a settled structure with those electrons localised in the gap. A DX centre isn't ruled out."], "on_the_method": {"known_error": "Twenty donors' levels were 0.15 eV from measured ones on average, but the seven deeper than 0.1 eV were 0.4 off and the worst 1.4; formation energies were 0.5 eV off for Schottky and Frenkel pairs, nearly all in halides, and a like calculation of neutral oxygen vacancies was 0.8 eV off."}}, "run_times": {"this_property": ["Our DFT code, r²SCAN single point (8 atoms, 98 k-points): 5 s on 4 vCPUs (Intel Xeon).", "Our DFT code, HSE06 single point with band energies (8 atoms, 192 k-points, bands at 4 k-points): 53 s on 16 vCPUs (Intel Xeon).", "Our DFT code, r²SCAN single point with band energies (8 atoms, 225 k-points, bands at 4 k-points): 4 s on 4 vCPUs (Intel Xeon).", "Our DFT code, r²SCAN DFPT Γ-point phonons, permittivity and Born charges with their ground state (8 atoms, 192 k-points, further k-points of its own for the field's response): 23 s on 16 vCPUs (AMD EPYC).", "pydefect, finite-size charge corrections, 7 runs: 2 to 3 s each on 4 vCPUs (Intel Xeon), summing to 15 s.", "Its runs, timed or not, include those on the perfect crystal, and any on an element, but not those behind its hull of competing phases."]}}